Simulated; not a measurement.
{"formula": "YCu2Sb2", "space_group": "Cmcm", "property": "Mössbauer parameters", "of": {"nucleus": "121Sb"}, "method": {"name": "r²SCAN", "program": "dft", "known_error": "In our tests its isomer shifts missed 16 measured ones by 0.5 mm/s on average, and its quadrupole couplings missed 83 measured ones of various elements, three of them Sb's, by 10% in the median."}, "notes": ["The parameters are for atoms at rest. Velocities are for the γ ray of 37.13 keV. The coupling is eQVzz, for the ground level's tabulated quadrupole moment Q of −543 mb (Stone, IAEA, INDC(NDS)-0833, 2021). A site's number counts its element's sites in the structure's order.", "The isomer shift is against InSb, from the density at the nucleus by a straight line that is fitted to the measured shifts of 16 sites. In our tests that line put InSb itself at +0.47 mm/s, and not at zero. How well it ranks similar crystals hasn't been tested.", "Spin–orbit coupling is left out, which can move the gradients at and beside Sb. In our tests it moved some heavy elements' by next to nothing, and Bi's in Bi₂Se₃ by over half."], "values": {"sites": {"Sb1": {"isomer_shift_mm_per_s": 1.38, "quadrupole_coupling_mm_per_s": -5.63, "Vzz_1e21_V_per_m2": 12.9, "asymmetry": 0.15, "Vzz_axis": "along b (towards a neighbouring Cu)"}, "Sb2": {"isomer_shift_mm_per_s": -1.05, "quadrupole_coupling_mm_per_s": 14.57, "Vzz_1e21_V_per_m2": -33.2, "asymmetry": 0.01, "Vzz_axis": "along b"}}, "mean_isomer_shift_mm_per_s": 0.17}, "structure": {"cell": {"a": 4.296, "b": 22.381, "c": 4.281}, "sites": [["Y", "4c", 0, 0.1406, 0.25], ["Cu", "4c", 0, 0.5291, 0.25], ["Cu", "4c", 0, 0.9714, 0.25], ["Sb", "4c", 0, 0.4023, 0.25], ["Sb", "4c", 0, 0.7499, 0.25]], "relaxed_in": "r²SCAN", "starting_structure": "a calculated one from the Alexandria database"}, "ground_state": {"method": "r²SCAN", "program": "dft", "energy_above_hull_meV_per_atom": 35, "magnetic_order": "none"}, "notes_on_the_results": {"notes": ["By Löwdin's projections, Sb1's valence shell holds 1.58 s and 3.97 p electrons, of which the p orbital along the axis of Vzz holds 1.26 electrons, and the two across it 1.36 each on average; Sb2's valence shell holds 1.66 s and 3.44 p electrons, of which the p orbital along the axis of Vzz holds 1.39 electrons, and the two across it 1.03 each on average. These counts move charge from anions to cations, so they compare only between sites with like neighbours, and to about 0.03 electron. In our tests such counts followed large changes of a gradient, but not always those of about 10%. In a few test crystals an s electron was worth about −19 mm/s of shift, and a p electron +1."]}, "run_times": {"this_property": ["r²SCAN single point with electric field gradients, 2 runs (10 atoms): 15 s (880 k-points) and 35 s (1,920 k-points) on 16 vCPUs (AMD EPYC).", "r²SCAN single point (10 atoms, 480 k-points): 47 s on 4 vCPUs (AMD EPYC).", "Together these used 16 vCPU-minutes."]}}